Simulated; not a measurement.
{"fragment": "SiI3", "formula": "SiI3", "face": "Mo(110)", "about": "Part of a network of reactions for the thermal atomic layer deposition of Mo on itself. The slab was cut from the crystal at rev-vdW-DF2's lattice (a = 3.149 Å), and is 6.7 Å thick, with its lowest 50% of atoms held. In rev-vdW-DF2's tests of this slab with Cl, CO and an adatom, a finer k-mesh than the energies' moved an energy of adsorption by up to 0.03 eV (1.5%), a wider cell (where the site was the same) by 0.02 eV (0.8%), and more held layers by 0.02 eV (0.9%), where the percentages are of those energies' mean size. ", "method": "Plane-wave PAW DFT. rev-vdW-DF2 made the structures and vibrations, from starts that learned potentials proposed, and r²SCAN+rVV10, optB88-vdW and RPBE are single points on those structures. optB88-vdW is close kin to rev-vdW-DF2, so their agreement shows little, and RPBE has no dispersion, so it binds large fragments too weakly. A star marks what is adsorbed. Each fragment is alone in its cell on a clean face, where a film that grows is crowded and rough. Energies are electronic, with no zero-point energy unless they say so. The slab is Mo64, with its lowest 32 atoms held, in a cell of 1.12 nm² by 25 Å, with a dipole correction. Its k-mesh is 2×2 shifted for structures and 3×3 for energies, which are extrapolated from a Gaussian smearing of 0.2 eV. Each energy had a search for lower electronic states. rev-vdW-DF2's also tested for a magnet, and the other methods have spin only where it found one. Free molecules and solids were relaxed in rev-vdW-DF2 too, in cells and meshes of their own, and each method has one cutoff for them and the slab. Atoms count as bonded within 1.22 times the sum of their covalent radii plus 0.1 Å, and hollows of different stacking aren't told apart. Wavenumbers are with the slab held still, so by the reduced mass the stretch of a bond to one of its atoms is too low, by up to about half where that atom is much the lighter.", "search": "The learned potential PET-MAD relaxed 112 starts, which were made by docking it at random sites. It then tried 64 changes to the lowest. Another learned potential relaxed 144 more starts. DFT relaxed 5 of the proposed structures.", "known_errors": ["Against 9 binding energies of H, O and small molecules on Ru, Rh and Ir, derived from measurements, the mean absolute error was 0.33 eV (29% of the mean size) in rev-vdW-DF2, 0.49 (43%) in r²SCAN+rVV10, 0.33 (29%) in optB88-vdW and 0.29 (25%) in RPBE. In rev-vdW-DF2, all of them were too strong. RPBE's error is mostly that of NH₃ and two alkanes, which it binds too weakly or not at all. In rev-vdW-DF2, 7 differences between them of over 0.2 eV (0.61 on average) were 25% off, and 100% had the right sign. So rev-vdW-DF2 missed our pass mark (0.2 eV and 25%, with differences under 50% off and 85% right in sign). Trends between faces are barely tested. No measured case had a halogen, a precursor or a large ligand, or was on Mo or a compound.", "A random 75 early fragments were searched again, about three times as hard and from another seed. In rev-vdW-DF2 that found a state over 0.1 eV lower (3% of a mean formation energy) in 6 of them, by at most 0.8 eV. The larger ones among them had had about 50 to 65 starts on PET-MAD, where later ones have 112."], "first_starts_that_became_something_else_on_PET-MAD": {"3 I* + Si*": 86, "SiI* + 2 I*": 25}, "formation_energy_eV": {"reaction": "3 HI(g) + SiH4(g) → SiI3* + 3.5 H2(g)", "rev-vdW-DF2": -4.64, "r²SCAN+rVV10": -4.78, "optB88-vdW": -4.63, "RPBE": -2.8, "range": "1.98 eV, 47% of their mean size (0.15 eV without RPBE)", "signs": "agree"}, "in_rev-vdW-DF2": {"bonded": "I to 3 Mo (×2); I to 1 Mo", "bonds_to_the_slab_Å": {"I1–Mo(s)": [2.82, 2.99, 3.03], "I3–Mo(s)": [2.82, 2.98, 3.03], "I4–Mo(s)": [2.85]}, "own_bonds_Å": {"I1–Si2": 2.88, "Si2–I3": 2.88, "Si2–I4": 2.61}, "bader_charge_e": -0.72, "bader_charges_e": {"I1": -0.38, "Si2": 0.43, "I3": -0.38, "I4": -0.39}, "work_function_eV": {"clean": 4.84, "with_it": 4.21}, "d_band_centre_of_the_bonded_atoms_when_clean_eV": -0.21, "largest_move_of_a_slab_atom_Å": 0.1, "wavenumbers_cm-1": "20 33 41 67 69 76 91 102 103 120 157 242", "structure_Å": "I1 0.00 0.00 2.40; Si2 2.28 -0.18 4.14; I3 3.22 -2.27 2.40; I4 3.59 1.67 2.85; Mo(s) 1.51 -1.27 0.10; Mo(s) 0.58 1.35 -0.01; Mo(s) -1.23 -1.28 0.00; Mo(s) 2.42 -3.86 0.00; Mo(s) 4.29 -1.28 -0.01; Mo(s) 3.36 1.34 0.03"}, "doubts": ["Some of these results are doubtful; see the notes after them."], "notes_on_the_results": {"doubts": ["In DFT 4 of its 5 starts didn't stay whole, and the lowest of those became 3 I* + Si*, so this minimum may be a high and short-lived one, whose energy is no guide to how strongly the face binds it."]}, "run_times": ["a search for a fragment's poses with the learned potential PET-MAD (68 atoms): 235 s on 16 vCPUs (AMD EPYC).", "relaxations with a learned potential, and not DFT (68 atoms): 18 s on one shared H100.", "rev-vdW-DF2 relaxation of a slab, 6 runs (64 to 68 atoms): 29 to 533 s each on 16 vCPUs (AMD EPYC, Intel Xeon).", "rev-vdW-DF2 single point on a slab, with a search for lower electronic states, 3 runs (64 to 68 atoms): 20 to 461 s each on 16 vCPUs (AMD EPYC).", "r²SCAN+rVV10 single point on a slab, with a search for lower electronic states, 2 runs (64 to 68 atoms): 166 to 271 s each on 16 vCPUs (AMD EPYC, Intel Xeon).", "optB88-vdW single point on a slab, with a search for lower electronic states, 2 runs (64 to 68 atoms): 41 to 45 s each on 16 vCPUs (AMD EPYC).", "RPBE single point on a slab, with a search for lower electronic states, 2 runs (64 to 68 atoms): 34 to 45 s each on 16 vCPUs (AMD EPYC).", "rev-vdW-DF2 force constants of an adsorbate by finite differences in the DFT code (68 atoms): 816 s on 16 vCPUs (Intel Xeon)."]}